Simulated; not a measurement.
{"formula": "CeReB4", "space_group": "Pbam", "property": "surface energy and work function", "of": {"face": "(0 1 0)", "termination": "2 B, with Ce at 0.43 Å beneath it as cut"}, "method": {"name": "r²SCAN on a slab", "program": "dft", "known_error": "In our r²SCAN tests, work functions were 0.2 eV too low on average and up to 0.7 (37 faces of 16 crystals), and five elements' mean surface energies within 21% of measurement; compounds' are untested."}, "notes": ["The slab has no spin, so any moment that Ce would take up at the face is left out.", "The surface stress is rough: in our test on one face of a metal, it went from 0.8 to 1.9 N/m with the mesh and the thickness.", "The cut breaks 36.3 Ce–B (2.76 to 2.82 Å), 9.1 B–B (1.85 Å), 9.1 Ce–Ce (3.79 Å) and 9.1 Ce–Re (3.01 Å) bonds per nm², for the two new faces together.", "The slab is bare and stoichiometric. A learned potential (PET-OMat) chose its cut and starting positions, from which r²SCAN relaxed it. A reconstruction may have been missed, and no other thickness was tried.", "The values leave out spin–orbit coupling.", "The remaining notes are on the crystal's structure and ground state.", "r²SCAN leaves the 4f electron of trivalent Ce at the Fermi level, which can make an insulator a metal. A partly filled 4f shell has several states in r²SCAN, and a calculation can end in one that is up to 0.1 eV per atom above the lowest."], "structure": {"cell": {"a": 6, "b": 11.626, "c": 3.675}, "sites": [["Ce", "4g", 0.1261, 0.1504, 0], ["Re", "4g", 0.1353, 0.4089, 0], ["B", "4h", 0.025, 0.6901, 0.5], ["B", "4h", 0.1118, 0.5459, 0.5], ["B", "4h", 0.1389, 0.9687, 0.5], ["B", "4h", 0.2155, 0.8153, 0.5]], "relaxed_in": "r²SCAN", "starting_structure": "a measured one from the Crystallography Open Database", "slab": {"atoms": 24, "thickness_A": 11.6, "surface_cell": {"a": 3.67, "b": 6.0, "gamma": 90.0}}}, "values": {"surface_energy_J_per_m2": 2.48, "work_function_eV": 3.74, "tensile_surface_stress_averaged_over_directions_N_per_m": 2.4, "outer_atoms_move_out_from_slab_middle_A": {"B": -0.14}}, "ground_state": {"method": "r²SCAN", "program": "dft", "energy_above_hull_meV_per_atom": 0, "magnetic_order": "none"}, "run_times": {"this_property": ["The learned potential PET-OMat, first guess at the structure, which DFT may not use (24 atoms): 7 s on 4 vCPUs (Intel Xeon).", "The learned potential PET-OMat, screening and relaxations of candidate slabs, 4 runs: from 57 s (at most 112 atoms, 1 face) to 3.3 min (at most 112 atoms, 12 faces) on 16 vCPUs, summing to 7.2 min.", "r²SCAN relaxation in a fixed cell, 3 runs (cell with vacuum): from 44 s (24 atoms, 60 k-points, 6 steps) to 5.7 min (120 atoms, 12 k-points, 7 steps) on 16 vCPUs (Intel Xeon), summing to 9.4 min.", "r²SCAN single point, 6 runs: from 18 s (24 atoms, 825 k-points) to 4.8 min (120 atoms, 30 k-points, cell with vacuum) on 16 vCPUs (Intel Xeon), summing to 9.3 min.", "Together these used 6.9 vCPU-hours.", "These runs were for 3 cuts of its faces together."]}}